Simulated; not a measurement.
{"molecule": "Mo(C2H4)(CO)4", "what": "The cross section and rate for the ionisation of tetracarbonyl(ethylene)molybdenum by electrons, with its polarisability, in the gas", "formula": "C6H4MoO4", "ligands": {"C2H4": "ethylene", "CO": "carbonyl"}, "about": "Each species is calculated as one molecule in vacuum, in its lowest form found. Molecules are chosen to fill series, and some have never been made.", "series": ["The ions of M(C2H4)(CO)4, in the gas", "The ions of Mo(CO)4L (L neutral), in the gas", "The ions of Mo(C2H4)(CO)ₙ, in the gas"], "method": {"structure": "The lowest form found of the neutral, a singlet, from starts that the learned potential OrbMol-v2 proposed. It was relaxed in ωB97X-D3(BJ), in PySCF.", "cross_section": "The binary-encounter-Bethe (BEB) model of Kim and Rudd (Phys. Rev. A 50, 3954), a formula with no fitted constant, on the binding and kinetic energies of Hartree–Fock orbitals from PySCF 2.15.1. Those are in def2-TZVP. The level with the largest share (99%) of the orbital that ωB97X-D3(BJ)'s ion lacks is moved to ωB97M-V's vertical ionisation energy, as is any that lies above that, and the others keep Hartree–Fock's energies, which are often too deep. The rates depend strongly on those levels, so they're rougher than the peak. It's the total over all the ions that a collision gives, but leaves out excitation followed by autoionisation. Orbitals of like energies are listed together. Atoms beyond Ne have that basis uncontracted, and SBKJC core potentials, after Huo and Kim (Chem. Phys. Lett. 319, 576). Ionisation from those cores is left out.", "on_G₀W₀'s_levels": "The same sum, on ωB97X-D3(BJ)'s orbitals in that basis, with their binding energies from PySCF's G₀W₀ (density-fitted, by analytic continuation), and with no level moved. Each estimates a band of the photoelectron spectrum, without spin–orbit coupling, though beyond about 20 eV a real band often breaks up into satellites. Levels that DFT puts deeper than 40 eV only keep DFT's energies, and are marked so. A level's make-up is Löwdin's, in the free atoms' orbitals.", "dipole_and_polarisability": "ωB97M-V without its VV10 term, in PySCF, with all electrons in x2c-TZVPPall and diffuse functions. The polarisability is the electronic part alone, from the dipole in small static fields."}, "checks_against_measurements": ["On 1 measured peak cross section of a transition metal's compound, BEB on Hartree–Fock's levels is off by 0.30 Å² (2.0%), but that is too few to judge. BEB on G₀W₀'s levels is off by 9.7%.", "The rates, and the cross sections away from the peak, aren't checked.", "On 23 measured first photoelectron bands of transition metals' compounds (mostly closed shells), G₀W₀ is off by a mean of 0.25 eV (2.6%) and at most 0.7 eV, which passes the limit of 5% that was set beforehand. Their deeper levels aren't checked.", "On 16 measured polarisabilities (of hydrides, halides, three metallocenes and OsO4), ωB97M-V is off by a mean of 0.31 Å³ (3.6%), which passes the limit of 6% that was set beforehand, as do its trends. It had no case like this one, so this counts as unchecked."], "vertical_ionisation_energy_eV": {"ωB97M-V": 7.76, "PBE0-D3(BJ)": 7.99, "r²SCAN-D4": 8.09, "B2GP-PLYP-D3(BJ)": 8.11}, "Hartree–Fock_orbitals_[binding_eV,kinetic_eV,electrons]": [[8.4, 45.0, 2, "moved to the ionisation energy"], [8.7, 45.4, 2], [8.9, 41.9, 2], [11.9, 31.8, 2], [14.7, 28.6, 2], [15.7, 52.9, 2], [16.3, 47.2, 4], [16.6, 52.2, 4], [17.0, 51.2, 6], [17.5, 50.3, 6], [17.7, 46.2, 2], [18.3, 25.4, 2], [18.5, 48.6, 2], [21.1, 68.1, 2], [21.6, 69.4, 4], [22.2, 62.8, 2], [22.7, 34.4, 2], [29.0, 38.9, 2], [40.3, 77.0, 4], [41.0, 77.5, 4], [50.0, 49.0, 6], [81.1, 32.6, 2], [308.5, 436.1, 12], [561.7, 794.4, 8]], "BEB_cross_section_Å²": {"8 eV": 0.0441, "10 eV": 0.804, "12 eV": 1.78, "15 eV": 3.27, "20 eV": 6.5, "30 eV": 12.8, "50 eV": 18.5, "70 eV": 20.3, "100 eV": 20.4, "200 eV": 17.0, "500 eV": 10.4, "1000 eV": 6.39}, "its_peak": {"eV": 85, "Å²": 20.5}, "BEB_rate_coefficient_for_Maxwellian_electrons_m³_per_s": {"kT = 2 eV": {"value": 9.1e-16, "with_the_methods'_highest_and_lowest_ionisation_energies": [8.2e-16, 9.1e-16]}, "kT = 3 eV": {"value": 5.3e-15, "with_the_methods'_highest_and_lowest_ionisation_energies": [4.9e-15, 5.3e-15]}, "kT = 5 eV": {"value": 2.8e-14, "with_the_methods'_highest_and_lowest_ionisation_energies": [2.7e-14, 2.8e-14]}, "kT = 10 eV": {"value": 1.3e-13, "with_the_methods'_highest_and_lowest_ionisation_energies": [1.3e-13, 1.3e-13]}}, "on_G₀W₀'s_levels": {"G₀W₀_levels_[binding_eV,kinetic_eV,electrons,make-up]": [[7.8, 47.9, 2, "62% Mo 4d, 21% O 2p"], [8.0, 48.4, 2, "65% Mo 4d, 22% O 2p"], [8.4, 44.0, 2, "59% Mo 4d, 22% C 2p"], [11.1, 34.2, 2, "83% C 2p"], [13.5, 29.1, 2, "50% C 2p, 46% H 1s"], [13.6, 53.7, 2, "37% C 2s, 29% O 2p"], [14.3, 50.3, 4, "32% C 2p, 23% O 2p"], [14.8, 52.7, 4, "62% O 2p, 32% C 2p"], [15.1, 45.6, 2, "39% C 2p, 32% O 2p"], [15.3, 53.7, 4, "66% O 2p, 30% C 2p"], [15.8, 50.8, 10, "54% O 2p, 32% C 2p"], [16.6, 25.8, 2, "65% C 2p, 27% H 1s"], [18.0, 67.7, 2, "48% O 2p, 21% C 2s"], [18.6, 69.7, 4, "54% O 2p, 20% O 2s"], [18.9, 60.3, 2, "35% O 2p, 27% C 2s"], [20.0, 34.6, 2, "35% C 2s, 34% H 1s"], [24.8, 39.7, 2, "63% C 2s, 21% H 1s"], [33.5, 77.9, 2, "58% O 2s"], [34.4, 78.6, 6, "58% O 2s"], [44.7, 49.3, 6, "96% Mo 4p", "DFT's"], [71.6, 32.9, 2, "93% Mo 4s", "DFT's"], [282.1, 435.4, 12, "99% C 1s", "DFT's"], [525.0, 793.7, 8, "100% O 1s", "DFT's"]], "BEB_cross_section_Å²": {"8 eV": 0.0381, "10 eV": 1.02, "12 eV": 2.11, "15 eV": 3.88, "20 eV": 8.55, "30 eV": 15.9, "50 eV": 22.1, "70 eV": 23.9, "100 eV": 23.7, "200 eV": 19.5, "500 eV": 11.8, "1000 eV": 7.25}, "its_peak": {"eV": 81, "Å²": 24.0}, "BEB_rate_coefficient_for_Maxwellian_electrons_m³_per_s": {"kT = 2 eV": 1.1e-15, "kT = 3 eV": 6.6e-15, "kT = 5 eV": 3.5e-14, "kT = 10 eV": 1.7e-13}, "agreement": "Its first level, at 7.78 eV, is within 1% of ωB97M-V's vertical ionisation energy. Its peak is 17% above that on Hartree–Fock's levels, and its rate at kT = 3 eV is 25% above theirs."}, "in_ωB97M-V": {"dipole_moment_D": 3.79, "mean_polarisability_Å³": 20.0}, "atoms_in_ωB97X-D3(BJ)_Å": "Mo 0.000 0.000 0.000; C 0.605 1.722 1.451; C 1.092 0.536 1.989; H 1.280 2.395 0.909; H -0.306 2.183 1.841; H 0.574 0.039 2.814; H 2.150 0.274 1.870; C 0.563 -1.843 0.693; O 0.791 -2.894 1.077; C -1.773 -0.441 0.612; O -2.825 -0.685 1.018; C -0.336 -0.931 -1.748; O -0.526 -1.462 -2.746; C -0.847 1.636 -0.893; O -1.400 2.506 -1.385", "run_times": ["ωB97X-D3(BJ) relaxations of a neutral species, with its vibrations, and its single points in four functionals and with spin–orbit coupling, and its ions at that structure, its Hartree–Fock orbitals and its dipole in small fields, in PySCF (15 atoms): 1,101 s on 16 vCPUs (AMD EPYC).", "ωB97X-D3(BJ) single points of a neutral and its cation, with the neutral's Hartree–Fock orbitals and G0W0 levels, in PySCF (15 atoms): 225 s on 16 vCPUs (Intel Xeon)."]}